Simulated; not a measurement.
{"formula": "NaDyPd6O8", "space_group": "Pm-3", "property": "lattice thermal conductivity", "of": {"temperature_K": 600}, "method": {"name": "the phonons' Boltzmann equation with three-phonon, four-phonon and isotope scattering but none by electrons, and wave-like tunnelling between branches, on forces from r²SCAN", "program": "Our DFT code, phono3py 4.13 and FourPhonon 1.3, with our own scripts for the force constants", "known_error": "In our test on six metals, against the lattice's part in published calculations that have the electrons' scattering, three came within 15% and three were about 2 to 4 times too high, and four carbides and nitrides that we checked for their high values were 4 to 9 times too high."}, "notes": ["The crystal is taken as perfectly ordered, and any mixing of its elements on one kind of site, as in a solid solution, would usually lower the conductivity, and greatly if their masses differ widely.", "The conductivity is a mean over directions, for the perfect lattice as it is at 0 K, whether or not that survives to this temperature.", "The force constants were fitted to the forces in 54 randomly displaced supercells, without the long-range forces of Born charges, which need a gap.", "In r²SCAN the crystal has no gap, or one of under 0.1 eV. Heat that electrons carry, which is most of a good metal's, is left out, and so is their scattering of phonons. In our test, InAs, InSb and black phosphorus, whose calculated gaps are under 0.1 eV, came within 13% of their measured conductivities. Cu, TiC and θ-TaN came within 15% of the lattice's part in published calculations that have that scattering, but W was 4 times as high. Al was about 2 to 3.5 times as high as published even without it. TiN, HfN, TaC and NbC, which were checked for their high values, were 4 to 9 times as high as published lattice parts.", "The strongest bonds set the cubic forces' share, which says little of a loosely held atom.", "The carriers' medians are weighted by the heat that each mode carries, and that of the free path needn't be the product of the other two. These medians follow whichever modes still carry the heat, so more scattering can raise them.", "Branches are counted from the lowest at each wavevector.", "The phonons' mesh has 343 wavevectors, and a listed mode's share of the heat is that of all its equivalent wavevectors together. The modes nearest Γ also stand for the longer waves that the mesh misses, so their shares, and those of the lowest frequencies, depend on the mesh. The four-phonon rates are sampled at random, so the lifetime and share of a mode that is scattered mostly that way can be far off.", "Tunnelling between branches is in the conductivity, and is left out of the shares of the heat and of the medians.", "The 4f levels of Dy, which scatter phonons and hold heat in a real crystal, are left out.", "The heat capacity and the diffusivity too are the vibrations' alone.", "The supercells' electrons are smeared by 0.2 eV, which weakens any anomaly that comes from the Fermi surface.", "Wavevectors q are in the reciprocal axes of the conventional cell.", "Our tests of these vibrations against measurement had no crystal with a partly filled 4f shell in the core.", "The remaining notes are on the crystal's structure and ground state.", "Dy is calculated as trivalent, with its 4f electrons held in the core, so their moment and levels are left out. Its PAW file is pslibrary's, regenerated with an added f projector that was set by agreement with VASP."], "caution": "The crystal's structure or ground state is in some doubt; see the notes after the results.", "values": {"conductivity_W_per_m_K": 5.4, "isotopically_pure_conductivity_W_per_m_K": 5.5, "conductivity_in_100_nm_grains_W_per_m_K": 4.0, "frequency_below_which_heat_is_carried_in_100_nm_grains_cm-1": {"50%": 73, "90%": 198}, "percent_of_heat_by_the_lowest_three_branches_in_100_nm_grains": 70, "lattice_thermal_diffusivity_mm2_per_s": 1.7, "isochoric_heat_capacity_MJ_per_m3_K": 3.27, "heat_carriers": {"median_free_path_nm": 30, "median_speed_km_per_s": 2.7, "median_lifetime_ps": 11, "percent_of_heat_capacity_that_carries_half_the_heat": 0.93}, "frequency_below_which_heat_is_carried_cm-1": {"50%": 63, "90%": 173}, "percent_of_heat_by_frequency_cm-1": {"0 to 50": 27, "50 to 75": 40, "75 to 100": 11, "100 to 125": 2, "125 to 150": 8, "150 to 175": 2, "175 to 200": 2, "200 to 225": 1, "225 to 250": 2, "over 250": 4}, "percent_of_heat_by_branch": {"1": 18, "2": 30, "3": 30, "4": 2, "5": 1, "6": 2, "7 to 48": 18}, "modes_that_carry_the_most_heat": [{"branch": 3, "at": "q = (1/7, 0, 0)", "equivalent_wavevectors": 6, "frequency_cm-1": 48, "speed_km_per_s": 5.6, "lifetime_ps": 27, "percent_of_heat": 11.8}, {"branch": 3, "at": "q = (1/7, 1/7, 0)", "equivalent_wavevectors": 12, "frequency_cm-1": 62, "speed_km_per_s": 5.0, "lifetime_ps": 16, "percent_of_heat": 9.4}, {"branch": 2, "at": "q = (1/7, 1/7, 0)", "equivalent_wavevectors": 12, "frequency_cm-1": 37, "speed_km_per_s": 3.1, "lifetime_ps": 21, "percent_of_heat": 4.7}, {"branch": 3, "at": "q = (1/7, 1/7, 1/7)", "equivalent_wavevectors": 8, "frequency_cm-1": 73, "speed_km_per_s": 4.5, "lifetime_ps": 14, "percent_of_heat": 4.0}, {"branch": 2, "at": "q = (2/7, 1/7, 1/7)", "equivalent_wavevectors": 24, "frequency_cm-1": 57, "speed_km_per_s": 2.9, "lifetime_ps": 13, "percent_of_heat": 3.9}, {"branch": 1, "at": "q = (2/7, 1/7, 1/7)", "equivalent_wavevectors": 24, "frequency_cm-1": 53, "speed_km_per_s": 2.7, "lifetime_ps": 10, "percent_of_heat": 2.7}, {"branch": 2, "at": "q = (2/7, 2/7, 1/7)", "equivalent_wavevectors": 24, "frequency_cm-1": 73, "speed_km_per_s": 2.6, "lifetime_ps": 11, "percent_of_heat": 2.7}, {"branch": 2, "at": "q = (2/7, 0, 1/7)", "equivalent_wavevectors": 12, "frequency_cm-1": 51, "speed_km_per_s": 3.2, "lifetime_ps": 13, "percent_of_heat": 2.6}], "heat_capacity_weighted_anharmonic_linewidth_percent_of_frequency": 3.6, "that_linewidth_without_four_phonon_scattering_percent": 2.1, "cubic_forces_at_classical_thermal_displacements_percent_of_harmonic": 22, "four_phonon_percent_of_heat_carrying_phonons_scattering": 18, "tunnelling_percent_of_conductivity": 8}, "structure": {"cell": {"a": 5.752}, "sites": [["Na", "1a", 0, 0, 0], ["Dy", "1b", 0.5, 0.5, 0.5], ["Pd", "6f", 0.2492, 0, 0.5], ["O", "8i", 0.2589, 0.2589, 0.2589]], "relaxed_in": "r²SCAN", "starting_structure": "a calculated one from the Open Quantum Materials Database"}, "ground_state": {"method": "r²SCAN", "program": "our DFT code", "energy_above_hull_meV_per_atom": 0, "magnetic_order_without_4f_moments": "none"}, "notes_on_the_results": {"notes": ["The conductivity would be 23% higher without four-phonon scattering, and unchanged in the relaxation-time approximation.", "Our own correction for the longest sound waves, which phono3py's mesh samples poorly, gives 13% of the conductivity.", "The grains' walls are taken to scatter every phonon. The conductivity in grains includes 0.42 W/(m K) of tunnelling, which was calculated again with the walls' scattering added to the modes' widths.", "Tunnelling isn't calculated again for the mean values without four-phonon scattering and with one isotope of each element, but is held at 0.42 W/(m K).", "By the fitted force constants, the lowest optical mode at Γ is 118 cm⁻¹, with 75% of its kinetic energy on Dy and 19% on Pd; and the lowest mode of the waves that double the cell, at X, is 51 cm⁻¹, moving the atoms mostly across the wavevector, with 52% of its kinetic energy on Pd, 33% on Dy and 16% on O. A mode can be low because its atoms are heavy, so these shares needn't show which atom is held most loosely.", "A separate calculation of its harmonic spectrum, by frozen waves, found no imaginary mode at its own wavevectors.", "The remaining notes are on the crystal's structure and ground state.", "The ground state's bands, in r²SCAN, touch or overlap only slightly, and that functional can close a real gap."]}, "run_times": {"this_property": ["Drawing of randomly displaced supercells: 2 s on 4 vCPUs (AMD EPYC).", "Our DFT code, r²SCAN single point, 58 runs: from 18 s (48 atoms, 3×3×3 k-mesh) to 2.5 min (80 atoms, 72 k-points) on 16 vCPUs, summing to 44 min.", "phono3py and FourPhonon, phonon Boltzmann transport with three-phonon scattering and randomly sampled four-phonon processes, after a fit of force constants to given forces (16 atoms, 343 three-phonon q-points): 71 s on 16 vCPUs (AMD EPYC).", "Together these used 12 vCPU-hours."]}}